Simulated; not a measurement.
{"what": "Modifying a surface, as before an etch: O replaced by 2 Br, on bare bixbyite Y₂O₃(111)", "coverage": "1 exchange in the cell, which is 0.5 per nm², or 1 for each (1×1) cell of the unreconstructed face", "series": "The coverage changes, through 1, 3, 6, 9 and 12 in the cell.", "method": "Plane-wave PAW DFT in our DFT code, with a smooth cutoff centred on 570 eV, a Γ-centred 2×2 mesh, a dipole correction, and Gaussian smearing of 0.02 eV, extrapolated to zero. Slabs and gases were relaxed in r²SCAN+rVV10. RPBE, rev-vdW-DF2 and HSE06 are single points on the r²SCAN+rVV10 structures and lattice, and of those only rev-vdW-DF2 has dispersion. The cell keeps the untreated lattice, so a modified layer can be strained. Energies have no zero-point, thermal or spin–orbit terms, and none is a barrier. Each slab's energy had a search for lower electronic states, spin-polarised ones included (a lighter one in HSE06). Each gas is the lowest of a few shapes, in each functional's own lowest spin, which needn't be the measured ground state.", "starting_surface": "Y₄₈O₇₂, over 194.0 Å². The slab was cut from the bulk crystal, with 3 trilayers, of which the lowest is held. Its back is bare and relaxed.", "search": "Basin hopping with short anneals, on the learned potentials PET-MAD-XS and PET-MAD-S (1.6), which have no spin, tried 6,373 structures, with the added atoms on the surface, in its bonds and beneath it. The lowest structures with other added elements were also tried here, first on a learned potential. The surface's own atoms could move, but none was added or lost beyond the exchange, which fixes only the net composition. A structure didn't count if a molecule had come off, if two like added atoms had bonded, if one lay among the held atoms, or if it stood over 6 Å above the starting top. DFT calculated 16 of them and relaxed 8, with PET-MAD-S choosing the optimiser's steps. The lowest in this cell needn't be the real surface's form, nor one that it can reach.", "known_errors": "This surface's values haven't been checked against measurements. On elemental metals, r²SCAN+rVV10 overbound 14 measured adatoms by a mean 12% of their bonds (0.41 eV), and RPBE erred by 5%. Against nine measured enthalpies of reactions among main-group gases, the bare electronic energies were off by a mean 2% (0.16 eV) in r²SCAN+rVV10, 8% in RPBE, 5% in rev-vdW-DF2 and 2% in HSE06. Against four of tungsten's fluorides, which also lack spin–orbit coupling, r²SCAN+rVV10 overbound by a mean 7% (0.9 eV). Removal energies haven't been checked against measurements, and aren't etch rates. They can jump by several eV between coverages, with how well the hole heals. Of about 1,600 whose remaining atoms another calculation also reached, a fifth were over 10% lower with the rest in its lowest known form. RPBE's removal energies can be far below the others'. In one test each on Si, TiN and HfO₂, relaxing the slabs in RPBE at its own volume raised them by 1, 5 and 19% (up to 0.65 eV), which closed under a fifth of that difference. A second search, twice as hard and from another seed, ended over 0.05 eV a cell above or below the first in 3 of 78 plain overlayers, and in 33 of 76 rebuilt layers. Those 33 differed by a median 3% of the mean reaction energy (0.04 eV), and four by over 10%. On the same structures and one k-point, VASP differed from our DFT code by a mean 0.7% in both 173 reaction energies (0.01 eV) and 100 removal energies (0.03 eV).", "lowest_structure_in_r²SCAN+rVV10": "The added atoms lie on the surface, and break none of its back bonds.", "reaction_energies_eV (negative is downhill)": [{"reaction": "O(surface) + 2 HBr(g) → 2 Br(surface) + H₂O(g)", "mean_from_the_starting_surface": {"r²SCAN+rVV10": -4.06, "RPBE": -2.99, "rev-vdW-DF2": -3.6, "HSE06": -3.73}, "methods_on_its_sign": "they agree"}, {"reaction": "O(surface) + Br₂(g) → 2 Br(surface) + 1/2 O₂(g)", "mean_from_the_starting_surface": {"r²SCAN+rVV10": -2.62, "RPBE": -1.58, "rev-vdW-DF2": -2.06, "HSE06": -2.2}, "methods_on_its_sign": "they agree"}], "the_modified_layer": {"about": "All in r²SCAN+rVV10, as means over each group. For the surface's own atoms, two numbers are the values before and after the modification. Bonds are judged by distance. A back bond joins two of the starting surface's atoms, other than H and terminal groups, and counts as broken once it's 25% longer or another atom has gone into it. ICOHP (more negative for a stronger covalent bond, and not a bond energy) and the bond order ICOBI come from our DFT code's own, still provisional projection, and compare only between bonds of the same elements. Bader's charges are left out where their basins are in doubt. Löwdin's depend on the projection, and show only trends.", "added_atoms": [{"atoms": "2 Br, bonded to 3 Y", "height_over_those_Å": 2.0, "Bader_charge_e": -0.77, "Löwdin_charge_e": -0.34, "Br–Y": {"length_Å": 3.0, "range_Å": [2.92, 3.15], "ICOHP_eV": -2.11, "ICOBI": 0.33}}], "lowest_and_highest_added_atom_over_the_starting_top_Å": [1.03, 1.06], "mean_distance_to_the_nearest_like_added_atom_Å": {"Br": 3.84}, "the_surface's_atoms": [{"atoms": "4 Y, bonded to 1 Br of the added atoms", "rise_Å": -0.01, "Bader_charge_e": [2.19, 2.19], "change_of_Löwdin_charge_e": -0.04, "back_bonds_an_atom": {"before": 5.5, "kept": 5.0, "lost_in_the_exchange": 0.5}, "kept_back_bonds": {"to": "O", "length_Å": [2.277, 2.263], "ICOHP_eV": [-3.67, -3.74], "ICOBI": [0.495, 0.502]}}, {"atoms": "1 Y, bonded to 2 Br of the added atoms", "rise_Å": 0.09, "Bader_charge_e": [2.18, 2.17], "change_of_Löwdin_charge_e": -0.1, "back_bonds_an_atom": {"before": 5.0, "kept": 4.0, "lost_in_the_exchange": 1.0}, "kept_back_bonds": {"to": "O", "length_Å": [2.238, 2.211], "ICOHP_eV": [-3.95, -4.18], "ICOBI": [0.535, 0.569]}}], "broken_back_bonds_in_the_cell": 0}, "levels_eV": {"about": "The edges are the highest filled and lowest empty levels on the mesh, from the vacuum over the top face. The whole slab's are often states of its untreated back, so the upper half's take only levels with a third or more of their weight above about the starting slab's middle, and can jump by 1 eV or more as a level crosses that share. They are a thin slab's, which may be surface states, and aren't the bulk's ionisation energy or electron affinity.", "edges": {"r²SCAN+rVV10": {"before": {"whole_slab": [-5.7, -2.19], "upper_half": [-5.7, -2.19]}, "after": {"whole_slab": [-6.08, -2.54], "upper_half": [-6.19, -2.3]}}, "HSE06": {"before": {"whole_slab": [-6.37, -1.99], "upper_half": [-6.37, -1.99]}, "after": {"whole_slab": [-6.75, -2.35], "upper_half": [-6.87, -2.08]}}}, "rise_of_the_vacuum_level_over_the_held_atoms'_potential": {"r²SCAN+rVV10": 0.39, "RPBE": 0.38, "rev-vdW-DF2": 0.35, "HSE06": 0.4}}, "other_structures": {"others_that_r²SCAN+rVV10_relaxed_to_within_0.01_to_0.2_eV_a_cell": 2, "some_with_other_sites_or_bonds (which needn't be the next lowest)": [{"r²SCAN+rVV10_energy_above_this_one_eV_a_cell": 0.98, "added_atoms": "2 Br bonded to 3 Y. Broken bonds of the surface's own: 2. New ones: 2."}]}, "structure": {"about": "Relaxed in r²SCAN+rVV10, in Cartesian Å, and without its 62 deepest atoms.", "cell": [[14.966, 0.0, 0.0], [-7.483, 12.961, 0.0], [0.0, 0.0, 28.0]], "added": ["Br -3.73 8.68 11.10", "Br -5.64 12.01 11.07"], "others": ["O 5.64 11.95 10.01", "O -0.02 2.08 9.98", "O 11.36 2.33 9.70", "O 7.24 8.63 9.70", "O 3.81 1.95 9.67", "O 4.00 8.61 9.58", "O 5.75 5.51 9.57", "O 7.30 2.22 9.56", "O -2.05 5.21 9.55", "O 9.40 5.21 9.55", "O -1.97 12.16 9.52", "Y 9.08 9.71 9.23", "Y 5.41 3.35 9.21", "Y 9.36 3.02 9.21", "Y 7.67 6.56 9.20", "Y 14.82 0.05 9.16", "Y 11.51 0.19 9.14", "Y 1.84 2.84 9.13", "Y 11.22 6.46 9.09", "Y 5.61 9.98 9.01", "Y 3.85 6.53 8.99", "Y 7.40 0.06 8.99", "Y -1.67 3.14 8.97", "Y -1.95 10.05 8.88", "Y -3.87 12.89 8.88", "Y 2.16 9.52 8.79", "Y -0.32 6.31 8.75", "O 0.28 10.71 8.71", "O 1.67 7.30 8.66", "O -1.91 7.84 8.51", "O 3.38 4.38 8.39", "O 9.46 0.75 8.37", "O 9.52 7.82 8.30", "O -4.06 10.64 8.26", "O 3.60 11.13 8.24", "O 0.35 4.24 8.22", "O 7.65 10.97 8.06", "O 1.69 0.97 7.98", "O 13.17 0.93 7.94", "O 5.75 3.24 7.04", "O 9.28 3.36 7.04", "O 7.39 6.33 7.03", "O 11.32 6.17 6.83", "O 3.97 6.74 6.82", "O 7.14 0.06 6.82", "O 5.47 9.48 6.72", "O -2.01 3.50 6.67", "O 4.05 0.01 6.66", "O -1.74 9.98 6.65", "O 1.96 9.44 6.60", "O -0.27 6.51 6.56", "Y 3.95 4.48 6.22", "Y 0.27 10.91 6.22", "Y -2.14 7.76 6.22", "Y 9.11 1.17 6.21", "Y 1.83 7.22 6.20", "Y 9.39 7.28 6.19"]}, "beyond_DFT": {"method": "The RPA is exact exchange and the random-phase approximation's correlation on PBEsol's orbitals, in our DFT code, as single points without spin on the r²SCAN+rVV10 structures, and rSE adds renormalised single excitations. The slabs have one shifted k-point, or 2×2 where that needed a large correction, and 10 Å or more of vacuum, and the response a cutoff of 200 eV, with our DFT code's own corrections for the mesh and that cutoff. A 2×2 mesh moved three such energies by at most 2%, and six with large corrections by 1 to 22% (about 0.02 eV at most). 400 eV moved three on Si(100) by about 1%. These values haven't been checked against measurements.", "k_mesh": "1×1", "reaction": "O(surface) + 2 HBr(g) → 2 Br(surface) + H₂O(g)", "mean_from_the_starting_surface_eV": {"RPA": -3.89, "RPA+rSE": -3.78}, "doubts": ["rSE may overbind on a metal with an empty d shell: against 13 measured adsorptions on TiO₂ it did so by a mean 29% (0.23 eV), where the plain RPA erred by 8%."]}, "run_times": ["r²SCAN+rVV10 relaxation of the starting surface in our DFT code, with other functionals' single points (120 atoms): 1,367 s on 16 vCPUs (Intel Xeon).", "r²SCAN+rVV10 relaxations of a gas in our DFT code, with other functionals' single points, 4 runs (2 to 3 atoms): 143 to 800 s each on 8 vCPUs (AMD EPYC).", "relaxations with the treatment undone, on the learned potential PET-MAD-S (1.6): 132 s on 16 vCPUs (Intel Xeon).", "HSE06 single points in our DFT code, from r²SCAN+rVV10's states (120 atoms): 60 s on one H200.", "basin hopping on the learned potentials PET-MAD-XS and PET-MAD-S (1.6), 2 runs (121 atoms): 1,394 to 1,606 s each on 16 vCPUs (AMD EPYC).", "r²SCAN+rVV10 relaxations of a coverage's candidates in our DFT code, with other functionals' single points (121 atoms): 3,925 s on 16 vCPUs (Intel Xeon).", "relaxations with a learned potential, and not DFT (121 atoms): 1 s on one shared H100.", "a look for atoms to remove, on the learned potential PET-MAD-S (1.6): 2 s on 16 vCPUs (Intel Xeon).", "HSE06 single points in our DFT code, from r²SCAN+rVV10's states (121 atoms): 68 s on one H100.", "the RPA on PBEsol's orbitals, in our DFT code, 3 runs (3 to 121 atoms): 14 to 104 s each on one H100.", "the RPA on PBEsol's orbitals, in our DFT code (2 atoms): 13 s on one H200."]}